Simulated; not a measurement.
{"formula": "Mg2TeSe", "space_group": "R3m", "property": "effective masses", "method": {"name": "r²SCAN+rVV10 without spin–orbit coupling or phonons, as the bare bands' conductivity masses, averaged over each edge's carriers at 300 K", "program": "The DFT code and BoltzTraP2 26.3.1", "known_error": "In our tests against HSE06 with spin–orbit coupling, r²SCAN's mean masses were 8% off for the electrons of 12 semiconductors and 13% off for the holes of nine, which were mostly too light."}, "notes": ["A carrier's mass is the harmonic mean over directions.", "The distance to the next band is the least at one k-point, among the states within 0.1 eV of the edge.", "Spin–orbit coupling on its heavy atoms can change the masses markedly.", "Spin–orbit coupling splits a degenerate valence top, and can make the holes' density-of-states mass lighter.", "The remaining notes are on the crystal's structure and ground state.", "The gap in r²SCAN+rVV10 is typically 20 to 30% too narrow, by our tests.", "With spin–orbit coupling a gap in r²SCAN+rVV10 is usually too narrow, so it needn't be nearer the real one than the gap without."], "caution": "The crystal's structure or ground state is in some doubt; see the notes after the results.", "values": {"electron_mass_mₑ": 0.23, "electron_masses_by_direction_mₑ": {"in the ab plane": 0.23, "along c": 0.22}, "electron_density_of_states_mass_mₑ": 0.22, "effective_density_of_conduction_states_at_300_K_per_cm3": 2.6e+18, "conduction_bottom_at": "Γ", "distance_to_the_next_conduction_band_eV": 1.82, "hole_mass_mₑ": 1.0, "hole_masses_by_direction_mₑ": {"in the ab plane": 0.68, "along c": 14}, "hole_density_of_states_mass_mₑ": 2.7, "effective_density_of_valence_states_at_300_K_per_cm3": 1.1e+20, "valence_top_at": "Γ", "distance_to_the_next_valence_band_eV": 0.0}, "structure": {"cell": {"a": 4.368, "c": 21.47}, "sites": [["Mg", "3a", 0, 0, 0], ["Mg", "3a", 0, 0, 0.4874], ["Te", "3a", 0, 0, 0.617], ["Se", "3a", 0, 0, 0.1196]], "relaxed_in": "r²SCAN+rVV10", "starting_structure": "a calculated one from the Materials Project"}, "ground_state": {"method": "r²SCAN+rVV10", "program": "dft", "energy_above_hull_meV_per_atom": 38, "magnetic_order": "none"}, "notes_on_the_results": {"notes": ["Two bands meet at the valence top.", "The remaining notes are on the crystal's structure and ground state.", "Another structure of this formula, one from Alexandria in space group I-42d, lies 16 meV per atom below the crystal."]}, "run_times": {"this_property": ["r²SCAN+rVV10 single point with band energies, 6 runs (4 atoms, 108 k-points): from 8 s (bands at 58 k-points) to 14 s (bands at 231 k-points) on 4 vCPUs (AMD EPYC), summing to 67 s.", "BoltzTraP2, band interpolation and Boltzmann transport (4 atoms, 3 bands, 607 irreducible k-points): 28 s on 4 vCPUs (AMD EPYC).", "Together these used 6.3 vCPU-minutes."]}}